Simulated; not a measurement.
{"formula": "BaSr3Pt", "space_group": "I4mm", "property": "plasma frequency and Fermi velocity", "method": {"name": "r²SCAN+rVV10", "program": "The DFT code and BoltzTraP2 26.3.1", "known_error": "In our tests on 28 metals, its plasma frequencies missed the measured ones by 13% in the median and were mostly too high, most of all in the magnets Fe and FeSn, at 1.7 and 2.6 times the measured."}, "notes": ["BoltzTraP2 interpolated the bands from 1352 irreducible k-points. The sums over the Fermi surface are at 300 K, without spin–orbit coupling. The plasma frequency is Drude's, unscreened. All electrons are taken to have one mean free path λ, which isn't calculated. Correlations that make electrons heavier are left out."], "structure": {"cell": {"a": 6.053, "c": 12.645}, "sites": [["Ba", "2a", 0, 0, 0], ["Sr", "2a", 0, 0, 0.4727], ["Sr", "4b", 0, 0.5, 0.2366], ["Pt", "2a", 0, 0, 0.239]], "relaxed_in": "r²SCAN+rVV10", "starting_structure": "a calculated one from the Open Quantum Materials Database"}, "values": {"plasma_frequency_eV": 1.45, "rms_fermi_velocity_1e5_m_per_s": 2.34, "resistivity_times_mean_free_path_1e-16_ohm_m2": 61.6, "lowest_plasma_frequency_eV": 1.37, "highest_plasma_frequency_eV": 1.6, "resistivity_times_mean_free_path_along_best_axis_1e-16_ohm_m2": 49.4, "resistivity_times_mean_free_path_along_worst_axis_1e-16_ohm_m2": 70.2}, "ground_state": {"method": "r²SCAN+rVV10", "program": "dft", "energy_above_hull_meV_per_atom": 0, "magnetic_order": "none"}, "notes_on_the_results": {"notes": ["The plasma frequency is 1.37 eV in the ab plane and 1.60 along c, with a root mean square of 1.45. On their own k-mesh, these sums have 0.68 states per eV and atom at the Fermi level.", "The resistivity times λ is 70.2 × 10⁻¹⁶ Ω m² in the ab plane and 49.4 along c, with a harmonic mean of 61.6."]}, "run_times": {"this_property": ["r²SCAN+rVV10 single point with band energies, 2 runs (5 atoms, 200 k-points): 18 s (bands at 46 k-points) and 25 s (bands at 100 k-points) on 4 vCPUs (AMD EPYC).", "r²SCAN+rVV10 single point with band energies, 7 runs (5 atoms, 200 k-points): from 13 s (bands at 288 k-points) to 27 s (bands at 1,352 k-points) on 16 vCPUs (AMD EPYC), summing to 2.0 min.", "BoltzTraP2, band interpolation and Boltzmann transport, 5 runs (5 atoms, 4 bands): from 3 s (46 irreducible k-points) to 13 s (1,352 irreducible k-points) on 4 vCPUs (AMD EPYC), summing to 28 s.", "Together these used 36 vCPU-minutes."]}}